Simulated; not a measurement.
{"formula": "La6MoO12", "space_group": "R-3", "property": "surface energy and band edges", "of": {"face": "(2 1 -3 4)", "termination": "2 O, with La6MoO8 at 0.36 Å beneath it as cut"}, "method": {"name": "r²SCAN on a slab, with HSE06 for the band edges that are marked so", "program": "dft", "known_error": "In our tests on ten faces, ionisation energies were on average 0.4 eV off in HSE06 and 0.8 in r²SCAN, and up to 1.1 and 1.7 too low (MgO), and seven faces' affinities 0.3 and 0.4 eV off on average, and up to 0.9 and 1.2; the surface energy is untested."}, "notes": ["The band edges are the crystal's own, and leave out the face's states in the gap.", "The cut breaks 14.5 La–O (2.33 to 2.76 Å) and 1.3 Mo–O (1.95 Å) bonds per nm², for the two new faces together.", "The slab is bare and stoichiometric. A learned potential (PET-OMat) chose its cut and starting positions, from which r²SCAN relaxed it, with its middle held. A reconstruction may have been missed.", "The remaining notes are on the crystal's structure and ground state.", "The gap in r²SCAN is typically 20 to 30% too narrow, by our tests."], "structure": {"cell": {"a": 10.294, "c": 9.939}, "sites": [["La", "18f", 0.0482, 0.2566, 0.6486], ["Mo", "3a", 0, 0, 0], ["O", "18f", 0.0375, 0.2277, 0.4046], ["O", "18f", 0.0403, 0.1754, 0.8939]], "relaxed_in": "r²SCAN", "starting_structure": "a calculated one from the Alexandria database", "slab": {"atoms": 171, "thickness_A": 18.0, "surface_cell": {"a": 6.8, "b": 22.43, "gamma": 85.0}}}, "values": {"surface_energy_J_per_m2": 0.89, "ionisation_energy_eV": 5.07, "electron_affinity_eV": 2.29, "ionisation_energy_hse06_eV": 5.71, "electron_affinity_hse06_eV": 1.98, "gap_at_face_eV": 2.3, "filled_surface_states_above_valence_top_eV": 0.48, "tensile_surface_stress_averaged_over_directions_N_per_m": 0.1, "outer_atoms_move_out_from_slab_middle_A": {"O": {"least": -0.37, "greatest": 0.21}}}, "ground_state": {"method": "r²SCAN", "program": "dft", "energy_above_hull_meV_per_atom": 8, "magnetic_order": "none"}, "run_times": {"this_property": ["The learned potential PET-OMat, first guess at the structure, which DFT may not use (19 atoms): 11 s on 4 vCPUs (AMD EPYC).", "The learned potential PET-OMat, screening and relaxations of candidate slabs, 3 runs (at most 128 atoms): from 50 s (1 face) to 5.6 min (15 faces) on 16 vCPUs, summing to 8.1 min.", "r²SCAN relaxation in a fixed cell (76 atoms, 6 k-points, cell with vacuum, 11 steps): 6 s on one H100 GPU.", "r²SCAN relaxation in a fixed cell, 5 runs (cell with vacuum): from 40 s (76 atoms, 4 k-points, 8 steps) to 7.1 min (171 atoms, 3 k-points, 11 steps) on 16 vCPUs, summing to 12 min.", "r²SCAN single point, 9 runs (cell with vacuum): from 19 s (76 atoms, 2 k-points) to 80 s (171 atoms, 3 k-points) on 16 vCPUs (AMD EPYC), summing to 5.8 min.", "r²SCAN single point, 3 runs (19 atoms): from 13 s (32 k-points) to 36 s (39 k-points) on 4 vCPUs (Intel Xeon), summing to 76 s.", "r²SCAN single point with band energies, 3 runs (cell with vacuum): from 51 s (114 atoms, 4 k-points, bands at 6 k-points) to 4.2 min (114 atoms, 6 k-points, bands at 17 k-points) on 16 vCPUs, summing to 7.8 min.", "r²SCAN single point with band energies, 2 runs (19 atoms, bands at 1 k-point): 11 s (3×3×3 k-mesh) and 15 s (54 k-points) on 4 vCPUs (AMD EPYC).", "HSE06 single point with band energies (19 atoms, 54 k-points, bands at 2 k-points): 90 s on 16 vCPUs (AMD EPYC).", "HSE06 single point, 2 runs (2 k-points, cell with vacuum): 19 min (76 atoms) and 47 min (114 atoms) on 32 vCPUs (AMD EPYC).", "HSE06 single point (76 atoms, 4 k-points, cell with vacuum): 53 min on 16 vCPUs (AMD EPYC).", "Together these used 59 vCPU-hours and 6 s of an H100.", "These runs were for 3 cuts of its faces together."]}}